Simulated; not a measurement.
{"formula": "Zr4O", "space_group": "Pm-3m", "property": "orbital make-up of the electronic states", "method": {"name": "r²SCAN, with Löwdin's projections of the states", "program": "our DFT code", "known_error": "In our tests on 61 crystals, our DFT code and VASP agreed within 0.05 eV on a centre and 1 point on a share nine times in ten, but another choice of orbitals often changes a share by 10 to 60% of itself, and typically moves a centre by 0.1 eV, or by 0.3 for an early metal's d and 0.7 for a metal's p."}, "notes": ["Our DFT code projects the states on free atoms' orbitals, made orthogonal by Löwdin's method, and our own script averages over energy, so counts and shares are approximate.", "A shell's centre is the mean energy of the middle 80% of its filled states, over all its element's atoms, and its marks are the means around their 10% and 90% points. Its count includes its share of the bonds, so a formally empty shell has one too.", "What a shell has below the lowest energy that is counted, as in the 2s bands of N, O and F, is left out, so its count can be short.", "Energies are from the Fermi level, and states are counted down to −12 eV. A shell may have gaps between its marks, so its centre is a mean and needn't be a level. Weight in a distant band can pull a mark far out, and the centre too.", "Densities of states are of both spins, and are converged to about 5%, except beside narrow peaks and in dips. Those at the Fermi level are averaged over about 0.1 eV, so beside a steep edge they take in its tail.", "The rest of the states lies in shells that aren't named, such as most elements' outer s, or in no orbital, as between the atoms. Most metals' empty p shells aren't projected on, so their neighbours' counts and shares take in part of that weight."], "structure": {"cell": {"a": 4.548}, "sites": [["Zr", "1a", 0, 0, 0], ["Zr", "3c", 0, 0.5, 0.5], ["O", "1b", 0.5, 0.5, 0.5]], "relaxed_in": "r²SCAN", "starting_structure": "a calculated one from the Alexandria database"}, "values": {"filled_shells": {"Zr 4d": {"electrons_per_atom": 3.0, "centre_eV": -1.54, "lower_mark_eV": -4.5, "upper_mark_eV": -0.4}, "O 2p": {"electrons_per_atom": 4.8, "centre_eV": -6.99, "lower_mark_eV": -7.8, "upper_mark_eV": -5.8}}, "states_at_the_fermi_level_per_eV_per_atom": 0.66, "mean_states_per_eV_per_atom_in_ranges_from_the_fermi_level": {"−1.5 to 0 eV": 0.88, "−0.3 to 0 eV": 0.81, "0 to 0.3 eV": 0.58, "0 to 1.5 eV": 0.94}, "shares_at_the_fermi_level_percent": {"Zr 4d": 81, "O 2p": 1, "the rest": 18}, "states_at_the_fermi_level_per_eV_per_atom_of_its_element": {"Zr 4d": 0.67, "O 2p": 0.025}}, "ground_state": {"method": "r²SCAN", "program": "our DFT code", "energy_above_hull_meV_per_atom": 35, "magnetic_order": "none"}, "notes_on_the_results": {"notes": ["Within 1.5 eV of the Fermi level the density of states, per eV and atom and averaged over about 0.1 eV, is highest (1.45) at +1.15 eV. Within 1.5 eV of the Fermi level it is lowest (0.57) at +0.20 eV.", "The remaining notes are on the crystal's structure and ground state.", "Another structure of this formula, one from the Materials Project in space group R-3, lies 34 meV per atom below the crystal."]}, "run_times": {"this_property": ["Our DFT code, r²SCAN single point with density of states (5 atoms, 8×8×8 k-mesh, 15×15×15 k-mesh for the density of states): 15 s on 4 vCPUs (AMD EPYC)."]}}